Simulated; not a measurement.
{"formula": "La6CrGe2S14", "space_group": "P1", "property": "band gap", "method": {"name": "HSE06, without phonons or spin–orbit coupling", "program": "dft", "known_error": "In our tests on 44 magnetic insulators of 3d metals, HSE06 missed the measured gap, mostly an edge of absorption, by 0.7 eV on average, and was usually too wide."}, "notes": ["Whether the gap is direct is judged in the zone of the magnetic cell, which is twice as large as the crystal's primitive cell and folds its bands.", "HSE06 can open a false gap in a magnetic chalcogenide, pnictide or intermetallic compound of V, Cr, Fe, Co or Ni that is really a metal, or make a real gap far too wide: in one of our tests three times the measured one.", "The remaining notes are on the crystal's structure and ground state.", "r²SCAN can choose the wrong magnetic order, or give one to a crystal that really has none."], "caution": "The crystal's structure or ground state is in some doubt; see the notes after the results.", "structure": {"cell": {"a": 5.85, "b": 10.272, "c": 10.402, "alpha": 119.22, "beta": 90.44, "gamma": 90.03}, "sites": [["La", "1a", 0, 0, 0], ["La", "1a", 0.0014, 0.4138, 0.512], ["La", "1a", 0.0048, 0.8901, 0.409], ["La", "1a", 0.4951, 0.123, 0.7645], ["La", "1a", 0.4971, 0.6466, 0.8694], ["La", "1a", 0.5004, 0.5331, 0.2759], ["Cr", "1a", 0.7343, 0.7674, 0.6369], ["Ge", "1a", 0.0792, 0.4373, 0.9708], ["Ge", "1a", 0.587, 0.0988, 0.3058], ["S", "1a", 0.2143, 0.1021, 0.3088], ["S", "1a", 0.2259, 0.3582, 0.7474], ["S", "1a", 0.2292, 0.2863, 0.0451], ["S", "1a", 0.2288, 0.6631, 0.1139], ["S", "1a", 0.4853, 0.937, 0.8973], ["S", "1a", 0.5051, 0.8471, 0.4843], ["S", "1a", 0.5072, 0.5332, 0.5561], ["S", "1a", 0.707, 0.4335, 0.968], ["S", "1a", 0.7331, 0.8731, 0.1637], ["S", "1a", 0.7343, 0.2473, 0.2279], ["S", "1a", 0.7352, 0.1791, 0.5296], ["S", "1a", 0.963, 0.0017, 0.7235], ["S", "1a", 0.9635, 0.6853, 0.7889], ["S", "1a", 0.9833, 0.6, 0.3789]], "relaxed_in": "r²SCAN", "starting_structure": "a calculated one from the Materials Project"}, "values": {"band_gap_eV": 1.86, "gap_type": "indirect", "least_direct_gap_eV": 1.9}, "ground_state": {"method": "r²SCAN", "program": "dft", "energy_above_hull_meV_per_atom": 0, "band_gap_eV": 0.75, "magnetic_order": "antiferromagnetic"}, "notes_on_the_results": {"notes": ["The remaining notes are on the crystal's structure and ground state.", "The crystal's relaxation began in space group P3 with 23 atoms in the primitive cell, and didn't keep that symmetry."]}, "run_times": {"this_property": ["HSE06 single point with band energies (46 atoms, 8 k-points, bands at 6 k-points, spin-polarised): 5.5 min on 32 vCPUs (AMD EPYC)."]}}